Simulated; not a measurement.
{"formula": "MgFeF5", "space_group": "P2_1/c", "property": "lattice thermal conductivity", "of": {"temperature_K": 300}, "method": {"name": "the phonons' Boltzmann equation with three-phonon, four-phonon and isotope scattering but none by spins, and wave-like tunnelling between branches, on forces from r²SCAN+U", "program": "The DFT code, phono3py 4.13 and FourPhonon 1.3, with our own scripts for the force constants", "known_error": "In our test of r²SCAN near 300 K on 7 crystals with such strongly damped phonons, it was typically a factor of 1.4 from the measured value, and mostly too low. None of those was a metal or a magnet, or held hydrogen."}, "notes": ["The crystal is taken as perfectly ordered, and any mixing of its elements on one kind of site, as in a solid solution, would usually lower the conductivity, and greatly if their masses differ widely.", "The conductivity is a mean over directions, for the perfect lattice as it is at 0 K, whether or not that survives to this temperature.", "The force constants were fitted to the forces in 70 randomly displaced supercells, with Born charges found by perturbation theory with PBEsol+U, on the crystal as relaxed in that, with a U of 3.5 eV on Fe.", "The forces are those of the antiferromagnetic state that was calculated, at 0 K. Heat that the spins carry is left out, and so is their scattering of phonons. That scattering would lower the lattice's part, above all where the spins are disordered. In our test at 300 K, MnF₂, MnO and MnTe, and NiO and Fe₂O₃ with a U, came out at 0.7 to 1.4 times their measured conductivities, but Cr₂O₃ at 3.4 times.", "The strongest bonds set the cubic forces' share, which says little of a loosely held atom.", "The carriers' medians are weighted by the heat that each mode carries, and that of the free path needn't be the product of the other two. These medians follow whichever modes still carry the heat, so more scattering can raise them.", "Branches are counted from the lowest at each wavevector.", "The phonons' mesh has 225 wavevectors, and a listed mode's share of the heat is that of all its equivalent wavevectors together. The modes nearest Γ also stand for the longer waves that the mesh misses, so their shares, and those of the lowest frequencies, depend on the mesh.", "Tunnelling between branches is in the conductivity, and is left out of the shares of the heat and of the medians.", "An element's sites are numbered in the order in which the structure lists them.", "The heat capacity and the diffusivity too are the vibrations' alone.", "Wavevectors q are in the reciprocal axes of the conventional cell.", "The remaining notes are on the crystal's structure and ground state.", "In our tests on five chlorides and bromides, the gap in r²SCAN with a U was up to 1.5 eV too narrow. We have tested no fluoride, whose gap may be several eV too narrow.", "r²SCAN+U can choose the wrong magnetic order, or give one to a crystal that really has none."], "caution": "Some of these results are doubtful; see the notes after them.", "values": {"conductivity_W_per_m_K": 2.3, "conductivity_by_axis_W_per_m_K": {"a": 2.4, "b": 2.6, "c": 2.0}, "principal_conductivities_W_per_m_K": [2.0, 2.4, 2.6], "isotopically_pure_conductivity_W_per_m_K": 2.3, "conductivity_in_100_nm_grains_W_per_m_K": 2.1, "conductivity_by_axis_within_one_100_nm_grain_W_per_m_K": {"a": 2.1, "b": 2.4, "c": 1.9}, "frequency_below_which_heat_is_carried_in_100_nm_grains_cm-1": {"50%": 69, "90%": 305}, "percent_of_heat_by_the_lowest_three_branches_in_100_nm_grains": 56, "lattice_thermal_diffusivity_mm2_per_s": 0.83, "isochoric_heat_capacity_MJ_per_m3_K": 2.81, "heat_carriers": {"median_free_path_nm": 9.7, "median_speed_km_per_s": 2.6, "median_lifetime_ps": 2.7, "percent_of_heat_capacity_that_carries_half_the_heat": 0.74}, "frequency_below_which_heat_is_carried_cm-1": {"50%": 58, "90%": 279}, "percent_of_heat_by_frequency_cm-1": {"0 to 50": 38, "50 to 100": 30, "100 to 150": 10, "150 to 200": 5, "200 to 250": 4, "250 to 300": 4, "300 to 350": 2, "350 to 400": 2, "over 400": 5}, "percent_of_heat_by_branch": {"1": 30, "2": 18, "3": 14, "4": 2, "5": 1, "6": 2, "7 to 84": 32}, "modes_that_carry_the_most_heat": [{"branch": 1, "at": "q = (1/9, 0, 0)", "equivalent_wavevectors": 2, "frequency_cm-1": 21, "speed_km_per_s": 2.8, "lifetime_ps": 47, "percent_of_heat": 4.6}, {"branch": 1, "at": "q = (1/9, 1/5, 0)", "equivalent_wavevectors": 4, "frequency_cm-1": 28, "speed_km_per_s": 2.6, "lifetime_ps": 20, "percent_of_heat": 3.1}, {"branch": 3, "at": "q = (0, 1/5, 0)", "equivalent_wavevectors": 2, "frequency_cm-1": 43, "speed_km_per_s": 5.9, "lifetime_ps": 6.7, "percent_of_heat": 2.7}, {"branch": 2, "at": "q = (1/9, 1/5, 0)", "equivalent_wavevectors": 4, "frequency_cm-1": 31, "speed_km_per_s": 2.9, "lifetime_ps": 14, "percent_of_heat": 2.7}, {"branch": 1, "at": "q = (0, 0, 1/5)", "equivalent_wavevectors": 2, "frequency_cm-1": 28, "speed_km_per_s": 3.0, "lifetime_ps": 19, "percent_of_heat": 2.6}, {"branch": 1, "at": "q = (0, 1/5, 1/5)", "equivalent_wavevectors": 4, "frequency_cm-1": 37, "speed_km_per_s": 3.4, "lifetime_ps": 9.5, "percent_of_heat": 2.6}, {"branch": 1, "at": "q = (1/9, 1/5, −1/5)", "equivalent_wavevectors": 4, "frequency_cm-1": 35, "speed_km_per_s": 3.1, "lifetime_ps": 9.8, "percent_of_heat": 2.3}, {"branch": 1, "at": "q = (0, 1/5, 0)", "equivalent_wavevectors": 2, "frequency_cm-1": 22, "speed_km_per_s": 3.2, "lifetime_ps": 19, "percent_of_heat": 2.2}], "heat_capacity_weighted_anharmonic_linewidth_percent_of_frequency": 4.6, "cubic_forces_at_classical_thermal_displacements_percent_of_harmonic": 19, "four_phonon_percent_of_heat_carrying_phonons_scattering": 14, "tunnelling_percent_of_conductivity": 38}, "structure": {"cell": {"a": 5.053, "b": 9.605, "c": 7.423, "beta": 109.14}, "sites": [["Mg", "4e", 0.0217, 0.0136, 0.2222], ["Fe", "4e", 0.3953, 0.2388, 0.6238], ["F", "4e", 0.0915, 0.1138, 0.6109], ["F", "4e", 0.1425, 0.1075, 1.0093], ["F", "4e", 0.291, 0.6415, 0.3376], ["F", "4e", 0.3298, 0.1797, 0.3563], ["F", "4e", 0.3649, 0.5911, 0.7709]], "relaxed_in": "r²SCAN+U (U = 2.5 eV on Fe)", "starting_structure": "a calculated one from the Materials Project"}, "ground_state": {"method": "r²SCAN+U", "program": "dft", "energy_above_hull_meV_per_atom": 59, "magnetic_order": "antiferromagnetic"}, "notes_on_the_results": {"notes": ["The direction of the lowest principal value lies 1° from the normal to a and b.", "The conductivity would be 11% higher without four-phonon scattering, and unchanged in the relaxation-time approximation.", "Our own correction for the longest sound waves, which phono3py's mesh samples poorly, gives 10% of the conductivity.", "The grains' walls are taken to scatter every phonon. The conductivity in grains includes 0.90 W/(m K) of tunnelling, which was calculated again with the walls' scattering added to the modes' widths. The values by axis within one grain include tunnelling.", "Tunnelling isn't calculated again for the mean values without four-phonon scattering and with one isotope of each element, but is held at 0.90 W/(m K).", "By the fitted force constants, the lowest optical mode at Γ is 80 cm⁻¹, with 79% of its kinetic energy on F (32% on F5 and 28% on F1) and 14% on Fe; and the lowest mode of the waves that double the cell, at q = (1/2, 1/2, 1/2), is 47 cm⁻¹, with 71% of its kinetic energy on F (23% on F5 and 15% on F4) and 20% on Mg. A mode can be low because its atoms are heavy, so these shares needn't show which atom is held most loosely.", "At 300 K its phonons are strongly damped. Heat then also shifts their frequencies, which is left out, and can change the value by a third or more.", "A separate calculation of its harmonic spectrum, by frozen waves, found no imaginary mode at its own wavevectors."]}, "run_times": {"this_property": ["Drawing of randomly displaced supercells: 4 s on 4 vCPUs (AMD EPYC).", "r²SCAN+U single point, 74 runs (spin-polarised): from 10 s (84 atoms, 3 k-points) to 2.7 min (140 atoms, 6 k-points) on 16 vCPUs, summing to 61 min.", "PBEsol+U single point (28 atoms, 36 k-points, spin-polarised): 65 s on 4 vCPUs (Intel Xeon).", "PBEsol+U single point (28 atoms, 108 k-points, spin-polarised): 43 s on 16 vCPUs (Intel Xeon).", "PBEsol+U relaxation (28 atoms, 36 k-points, spin-polarised, 5 steps): 35 s on 16 vCPUs (Intel Xeon).", "PBEsol+U single point with band energies, 2 runs (28 atoms, 108 k-points, spin-polarised): 62 s (bands at 42 k-points) and 88 s (bands at 77 k-points) on 16 vCPUs (Intel Xeon).", "PBEsol+U DFPT permittivity and Born charges with their ground state (28 atoms, 36 k-points, further k-points of its own for the field's response, spin-polarised): 86 s on 16 vCPUs (Intel Xeon).", "phono3py and FourPhonon, phonon Boltzmann transport with three-phonon scattering and randomly sampled four-phonon processes, after a fit of force constants to given forces (28 atoms, 225 three-phonon q-points): 9.5 min on 16 vCPUs (Intel Xeon).", "Together these used 20 vCPU-hours."]}}